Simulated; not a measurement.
{"material": "amorphous Y₅₃Hf₄₇ oxide", "family": "amorphous high-κ oxides", "design": {"base": "Y", "second": "Hf", "second_percent": 47, "third": null, "third_percent": 0, "fourth": null, "fourth_percent": 0, "nitrogen": 0}, "nominal_atomic_percent": {"Hf": 17.18, "O": 63.44, "Y": 19.38}, "method": "The learned potential PET-MAD-S 1.6 cooled 6 melts of about 101 atoms (starting temperature 4300 to 4500 K) at 94 to 300 K/ps, with its pressure corrected to DFT's, to 45% of their starting temperature, and then to 300 K in a few ps. r²SCAN+rVV10 then relaxed each glass's atoms and volume at 0 K. Springs kept the hot anions from pairing. So fast a quench leaves more disorder than a real glass has, and the composition may really crystallise or unmix. VASP then calculated the cells in r²SCAN+rVV10 at one k-point, without spin. A cell counts as relaxed if no force is over 0.15 eV/Å. A learned potential proposes how the ions follow a strain or a field, and directions in which it slides are pinned. That can leave one cell's modulus a fifth too high. The moduli are Voigt's averages, an upper bound. Neighbours are counted within 1.32 times the cation's usual distance to its three nearest anions, and their means are over the cations. The mean bond length averages each kind of bond's median. The formation energy is from the elements' crystals and molecules, whose runs had their own cutoff and k-meshes, with no correction. The electrons' responses are plain r²SCAN's. The spectrum is of independent electrons on a finer mesh, with the empty bands raised by HSE06's shift. Tauc's line is fitted where α is 30,000 to 200,000 per cm, and no gap is given where it ends well below the cells' lowest transitions. The index is at 633 nm, from ε∞ in a finite field, with that spectrum's dispersion.", "check_against_measurements": {"summary": "Against measurements on dense films and bulk glasses of oxides and oxynitrides, this method's mean error, and its root-mean-square error in a change, were: density 1% low and 5% (45 cases); Young's modulus 18% low and 21% (29 cases); index 1% high and 3% (34 cases); dielectric constant κ 3% low and 37% (76 cases); Tauc gap 13% low and 23% (31 cases, and 1 with no value). Over amorphous materials of all sorts, they were 1% high and 2% for 50 bond lengths, and 1% high and 13% for 53 coordination numbers. No formation energy or thermal conductivity was compared.", "properties": {"density": {"bar": "met", "least_change_taken_as_resolved": "12%"}, "Young's modulus": {"bar": "missed, with an error in a change of 21% (23% among films), against a bar of 11% and 64% for predicting no change", "least_change_taken_as_resolved": "26%"}, "refractive index": {"bar": "missed, with an error in a change of 4.1% among films, against a bar of 3.5% and 19% for predicting no change", "least_change_taken_as_resolved": "7%"}, "dielectric constant κ": {"bar": "missed, with an error in a change of 37% (45% among films), against a bar of 15% and 90% for predicting no change", "least_change_taken_as_resolved": "57%"}, "Tauc gap": {"bar": "missed, with an error in a change of 23%, against a bar of 9% and 39% for predicting no change", "least_change_taken_as_resolved": "26%"}, "mean bond length": {"bar": "missed, with an error in a change of 2.7% among films, against a bar of 2% and 22% for predicting no change", "least_change_taken_as_resolved": "4%"}, "mean coordination number": {"bar": "missed, with an error in a change of 13% (15% among films), against a bar of 10% and 69% for predicting no change", "least_change_taken_as_resolved": "17%"}}}, "density_g_per_cm3": {"mean": 7.107, "standard_error": 0.035, "cells": 6}, "youngs_modulus_gpa": {"mean": 126.365, "standard_error": 4.159, "cells": 6}, "refractive_index": {"mean": 2.017, "standard_error": 0.004, "cells": 4}, "static_dielectric_constant": {"mean": 18.326, "standard_error": 0.618, "cells": 4}, "tauc_gap_ev": {"mean": 5.506, "standard_error": 0.042, "cells": 4}, "mean_coordination": {"mean": 6.324, "standard_error": 0.028, "cells": 6}, "mean_bond_length_angstrom": {"mean": 2.206, "standard_error": 0.002, "cells": 6}, "formation_energy_ev_per_atom": {"mean": -3.799, "standard_error": 0.007, "cells": 6}, "reuss_lower_bound_on_youngs_modulus_gpa": 119.049, "neighbours": {"Hf": {"O": {"number": 6.029, "median_distance_angstrom": 2.084}}, "O": {"Hf": {"number": 1.629, "median_distance_angstrom": 2.084}, "Y": {"number": 2.018, "median_distance_angstrom": 2.305}}, "Y": {"O": {"number": 6.585, "median_distance_angstrom": 2.305}}}, "spectrum": {"note": "Near and below the gap it includes the defect states that so fast a quench leaves.", "photon_energy_ev": [4.5, 5.0, 5.5, 6.0, 6.5, 7.0, 7.5, 8.0, 8.5], "epsilon_2": [0.0, 0.0, 0.048, 0.314, 1.127, 2.483, 3.817, 4.77, 5.238]}, "notes_on_the_results": {"remarks": ["2 of the 6 melts showed Bragg peaks at first, and ended amorphous only when cooled again, faster.", "HSE06's highest filled and lowest empty levels at Γ, which may be a defect's, lie 5.26, 5.17, 5.34, 5.29 eV apart in the cells. It puts the six levels on each side of the gap 1.08 eV further apart, on average, than r²SCAN does.", "Tauc's line is fitted to the cells' mean r²SCAN spectrum of independent electrons, raised by that much, where α is 30,000 to 200,000 cm⁻¹. α first reaches 10,000 cm⁻¹ at 5.65 eV and 100,000 cm⁻¹ at 6.35 eV.", "The cells' own indices are 2.020, 2.012, 2.026, 2.011, and those cells' mean density is 7.076 g/cm³."]}, "run_times": ["melt and quench on the learned potential PET-MAD-S 1.6 (with VASP's single points, to correct its pressure), 6 runs (96 to 104 atoms): 7,517 to 14,075 s each on 4 vCPUs (AMD EPYC).", "r²SCAN+rVV10 relaxation in VASP, 6 runs (96 to 104 atoms): 534 to 1,847 s each on 16 vCPUs (AMD EPYC).", "r²SCAN response to a field in VASP, 4 runs (101 to 104 atoms): 2,199 to 3,174 s each on 16 vCPUs (AMD EPYC).", "r²SCAN+rVV10 force constants in VASP, 4 runs (101 to 104 atoms): 855 to 1,377 s each on 16 vCPUs (AMD EPYC).", "r²SCAN+rVV10 elastic constants in VASP, 6 runs (96 to 104 atoms): 1,098 to 2,116 s each on 16 vCPUs (AMD EPYC, Intel Xeon).", "HSE06 levels in VASP, 4 runs (101 to 104 atoms): 372 to 574 s each on 16 vCPUs (AMD EPYC).", "r²SCAN optical spectrum in VASP, 4 runs (101 to 104 atoms): 702 to 1,374 s each on 16 vCPUs (AMD EPYC, Intel Xeon)."]}